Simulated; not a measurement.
{"material": "amorphous SiO₂/largely crystalline HfO₂ with an oxide layer of 75% B and 25% Ba", "family": "dipole layers between amorphous silica and largely crystalline hafnia", "design": {"dopant": "B", "codopant": "Ba", "share": 25}, "added_cations_1e14_per_cm2": {"B": 5.44, "Ba": 1.81}, "method": "Learned potentials made this structure. NEP89 quenched the two films, and PET-MAD relaxed them, and then, with every mass set to 25 u, melted the middle of the stack at 5000 K, held it at 3200 K for 4.5 ps, cooled it to 1400 K in 9 ps and then to 100 K, and relaxed it. r²SCAN at 500 eV (PAW, Γ point, dipole correction) then relaxed it for up to 12 steps, towards 0.12 eV/Å. Atoms tagged 0 stayed where the potentials put them, and those tagged 2 moved as one body. The undoped stacks' and crystalline oxides' values were calculated beforehand in the DFT code, with the same PAW files. A threshold shift is the vacuum step of a blank, which is the same stack with a layer of HfO₂, less this stack's.", "check_against_measurements": "This method missed its check: for six elements, differences between mean shifts were 0.32 V off, where 0.25 was allowed and predicting no change gives 0.44. That supports a large change's direction, and not its size. The other quantities are unchecked. No measured shift was compared for B. No measured shift was compared for Ba.", "limits": "There is no silicon channel, gate metal or fixed charge, and the layer was put at the interface by hand. The potentials have no explicit long-range electrostatics. PET-MAD's energies favour large dipoles more than r²SCAN's do, so it probably exaggerates differences between layers. The slab's free faces can set its gap. The melt's height is fixed by an assumed volume for each oxide, which the added thickness mostly repeats.", "note": "This is one small glass. Its step scatters from glass to glass by 0.6 to 1.2 V, depending on the layer, so only the mean of many is a prediction. A state's shares are as the DFT code divides it among the atoms, and another division would give other shares.", "zero_of_the_shifts": "The blank only adds HfO₂ to HfO₂, which should shift nothing, yet its vacuum step lies 0.26 ± 0.05 V from that of the stack with no layer, for an unknown cause. So the zero of these shifts is unsure by about that much, and those from the blank were mostly more negative than the measured ones.", "threshold_shift_of_all_cells_V": {"mean": -0.662, "standard_error": 0.083, "cells": 128, "mean_from_the_stack_with_no_layer": -0.397}, "r2SCAN": {"vacuum_step_hafnia_less_silica_eV": -1.059, "slab_gap_eV": 4.316, "highest_filled_state_shares": {"O": 0.94, "Si": 0.05, "Hf": 0.0, "B": 0.0, "Ba": 0.01}, "lowest_empty_state_shares": {"O": 0.4, "Si": 0.0, "Hf": 0.6, "B": 0.0, "Ba": 0.0}, "threshold_shift_V": -0.621, "largest_force_left_eV_per_angstrom": 0.074, "dopants": {"B": {"effective_coordination_number": 2.97, "oxygen_bond_angstrom": 1.371, "share_of_its_oxygens_on_Si": 0.33, "share_of_its_oxygens_on_Hf": 0.47}, "Ba": {"effective_coordination_number": 6.94, "oxygen_bond_angstrom": 2.774, "share_of_its_oxygens_on_Si": 0.6, "share_of_its_oxygens_on_Hf": 0.33}}, "Si_O_Si_bridges": 44, "oxygens_on_one_Si": 8, "O_O_bonds": 0}, "structure_from_the_learned_potentials": {"cell_angstrom": [10.5, 10.5, 29.0], "elements": "O O Si O O Si O Si Si O O O Si O O O O O O O O O O Si O O O O O Si Si O Si Si O O O O Si O O O O Si Si O Si Si Si O O Si Si O Si O O O Si O O O Si O Si O O Si O O O Si O O Hf O O O Hf O Hf O O O O O O Hf O O Hf O O O O O Hf O Hf O Hf O Hf O Hf Hf O Hf Hf Hf O Hf O O Hf O O Hf O Hf O Hf O O O O O O O O Hf Hf O Hf O O O O Hf O Hf O O O O B O B B B O B O O O O Ba Ba O B O O O", "tags": "1011100100000111101111000110011001011110001000101000001011010010000110101212212112111221121111211222112222122221212121221122122111121112222112121111111111111111111", "positions_angstrom": [[6.767, 7.705, 11.471], [4.267, 9.809, 8.89], [1.571, 0.818, 11.872], [9.494, 0.937, 15.994], [0.565, 4.488, 11.736], [1.011, 0.326, 6.843], [6.202, 9.382, 6.97], [8.976, 0.499, 11.976], [4.406, 6.244, 7.312], [1.91, 1.123, 5.742], [3.037, 5.492, 7.703], [6.726, 3.792, 5.282], [10.164, 8.204, 6.73], [1.121, 6.391, 10.04], [9.155, 0.504, 13.607], [1.852, 9.77, 12.521], [8.624, 3.948, 11.56], [7.624, 4.59, 7.7], [2.536, 8.691, 10.304], [6.226, 7.889, 14.067], [1.952, 1.891, 12.929], [2.45, 0.767, 10.464], [8.337, 10.475, 7.961], [10.288, 6.881, 9.272], [7.386, 8.302, 9.009], [1.784, 3.916, 9.409], [8.55, 9.552, 11.333], [5.408, 3.419, 7.564], [9.9, 5.67, 8.266], [2.865, 8.666, 11.893], [5.62, 7.715, 12.598], [10.489, 1.35, 7.549], [3.357, 1.663, 6.268], [1.61, 4.952, 10.62], [8.288, 2.269, 6.629], [9.507, 5.723, 13.598], [3.021, 5.051, 11.391], [3.065, 5.245, 14.132], [7.957, 8.24, 10.545], [9.252, 4.658, 5.778], [2.946, 2.609, 7.55], [0.332, 9.541, 6.117], [4.46, 8.823, 12.216], [2.288, 4.052, 7.878], [7.985, 3.82, 6.31], [8.599, 2.178, 9.264], [7.906, 2.862, 10.573], [4.647, 9.438, 7.349], [2.752, 10.06, 9.427], [0.233, 6.815, 6.096], [1.908, 10.267, 8.068], [6.268, 4.406, 8.554], [8.918, 1.454, 7.867], [4.84, 5.424, 5.946], [2.369, 5.574, 15.589], [10.433, 8.205, 8.345], [2.415, 7.273, 12.632], [6.606, 3.686, 9.98], [7.622, 9.087, 7.624], [9.2, 7.182, 10.452], [4.16, 0.255, 6.496], [5.475, 5.844, 8.52], [9.752, 4.39, 12.638], [4.175, 7.852, 7.102], [10.364, 5.351, 6.734], [8.543, 8.26, 6.571], [1.026, 4.237, 6.877], [3.356, 5.902, 12.708], [4.908, 6.266, 12.56], [4.233, 2.712, 5.352], [7.801, 1.558, 11.562], [5.255, 3.833, 5.968], [7.917, 4.345, 19.767], [6.571, 0.744, 23.657], [6.837, 2.502, 19.564], [6.574, 4.243, 23.667], [1.319, 0.742, 23.658], [5.483, 0.76, 20.1], [2.615, 9.484, 23.289], [2.65, 4.34, 19.534], [6.488, 6.002, 19.486], [9.341, 2.492, 21.898], [5.415, 4.199, 20.001], [2.96, 4.422, 16.548], [1.502, 9.968, 15.326], [9.012, 7.744, 23.71], [6.619, 5.99, 21.706], [9.336, 4.218, 18.35], [7.217, 6.114, 15.277], [6.616, 9.494, 21.7], [1.482, 6.011, 19.641], [0.183, 0.826, 19.945], [0.256, 7.757, 20.09], [2.654, 7.542, 19.138], [6.62, 2.5, 21.704], [2.879, 2.251, 18.01], [4.106, 4.047, 18.192], [1.367, 5.988, 21.706], [2.618, 2.488, 23.291], [6.571, 7.745, 23.659], [6.749, 9.425, 19.549], [8.185, 2.545, 18.007], [7.867, 9.49, 23.284], [4.087, 9.486, 21.898], [10.453, 0.742, 22.184], [7.868, 2.49, 23.288], [5.359, 9.582, 18.145], [7.868, 5.99, 23.291], [2.616, 5.985, 23.293], [10.453, 7.74, 22.185], [3.761, 7.738, 23.716], [4.134, 0.72, 18.565], [3.766, 4.236, 23.718], [0.181, 2.565, 17.995], [5.202, 7.738, 22.188], [5.508, 7.742, 20.092], [4.09, 5.988, 21.905], [9.402, 0.849, 18.174], [1.319, 7.737, 23.661], [10.456, 4.241, 22.188], [5.787, 7.633, 16.389], [1.613, 9.458, 19.538], [9.012, 0.738, 23.709], [9.339, 9.492, 21.892], [4.875, 5.953, 18.163], [3.76, 0.732, 23.711], [1.37, 2.498, 21.704], [2.723, 0.702, 20.013], [0.149, 4.18, 20.031], [5.402, 2.43, 18.09], [4.088, 7.981, 17.433], [5.207, 4.24, 22.192], [9.086, 4.819, 15.983], [1.516, 2.446, 19.558], [7.786, 5.695, 17.65], [4.092, 2.49, 21.904], [1.366, 9.489, 21.702], [9.015, 4.239, 23.712], [5.201, 0.738, 22.186], [7.931, 7.669, 19.51], [9.528, 7.778, 18.358], [1.323, 4.24, 23.666], [0.093, 9.505, 18.196], [9.34, 5.991, 21.902], [7.956, 0.645, 19.626], [7.971, 5.603, 16.275], [10.465, 0.828, 11.422], [8.903, 0.306, 14.966], [6.364, 7.217, 15.272], [2.702, 9.649, 15.521], [3.921, 9.362, 15.665], [9.978, 4.899, 14.799], [0.768, 5.408, 15.282], [8.127, 9.672, 15.198], [8.101, 9.556, 17.643], [9.118, 7.89, 16.343], [0.016, 8.107, 14.044], [1.398, 2.217, 15.326], [10.029, 3.592, 14.057], [8.367, 9.033, 16.389], [2.865, 9.715, 17.963], [0.039, 6.007, 18.186], [2.703, 7.021, 16.207]]}, "structure_after_r2SCAN": {"cell_angstrom": [10.5, 10.5, 29.0], "elements": "O O Si O O Si O Si Si O O O Si O O O O O O O O O O Si O O O O O Si Si O Si Si O O O O Si O O O O Si Si O Si Si Si O O Si Si O Si O O O Si O O O Si O Si O O Si O O O Si O O Hf O O O Hf O Hf O O O O O O Hf O O Hf O O O O O Hf O Hf O Hf O Hf O Hf Hf O Hf Hf Hf O Hf O O Hf O O Hf O Hf O Hf O O O O O O O O Hf Hf O Hf O O O O Hf O Hf O O O O B O B B B O B O O O O Ba Ba O B O O O", "tags": "1011100100000111101111000110011001011110001000101000001011010010000110101212212112111221121111211222112222122221212121221122122111121112222112121111111111111111111", "positions_angstrom": [[6.705, 7.602, 11.438], [4.267, 9.809, 8.89], [1.478, 0.783, 11.784], [9.251, 0.866, 15.846], [0.433, 4.484, 11.658], [1.011, 0.326, 6.843], [6.202, 9.382, 6.97], [8.913, 0.44, 11.866], [4.406, 6.244, 7.312], [1.91, 1.123, 5.742], [3.037, 5.492, 7.703], [6.726, 3.792, 5.282], [10.164, 8.204, 6.73], [1.116, 6.384, 10.029], [9.13, 0.498, 13.478], [1.779, 9.751, 12.436], [8.509, 3.849, 11.508], [7.624, 4.59, 7.7], [2.474, 8.669, 10.235], [6.072, 7.853, 14.013], [1.759, 1.892, 12.83], [2.441, 0.759, 10.436], [8.337, 10.475, 7.961], [10.288, 6.881, 9.272], [7.386, 8.302, 9.009], [1.725, 3.886, 9.378], [8.492, 9.449, 11.346], [5.408, 3.419, 7.564], [9.9, 5.67, 8.266], [2.783, 8.633, 11.83], [5.517, 7.652, 12.532], [10.489, 1.35, 7.549], [3.357, 1.663, 6.268], [1.534, 4.914, 10.588], [8.288, 2.269, 6.629], [9.235, 5.644, 13.463], [2.941, 4.976, 11.353], [2.835, 5.19, 14.039], [7.906, 8.159, 10.54], [9.252, 4.658, 5.778], [2.946, 2.609, 7.55], [0.332, 9.541, 6.117], [4.384, 8.766, 12.112], [2.288, 4.052, 7.878], [7.985, 3.82, 6.31], [8.599, 2.178, 9.264], [7.807, 2.783, 10.534], [4.647, 9.438, 7.349], [2.748, 10.05, 9.414], [0.233, 6.815, 6.096], [1.908, 10.267, 8.068], [6.268, 4.406, 8.554], [8.918, 1.454, 7.867], [4.84, 5.424, 5.946], [2.058, 5.501, 15.449], [10.433, 8.205, 8.345], [2.313, 7.24, 12.544], [6.525, 3.625, 9.951], [7.622, 9.087, 7.624], [9.172, 7.129, 10.441], [4.16, 0.255, 6.496], [5.475, 5.844, 8.52], [9.622, 4.332, 12.554], [4.175, 7.852, 7.102], [10.364, 5.351, 6.734], [8.543, 8.26, 6.571], [1.026, 4.237, 6.877], [3.232, 5.861, 12.655], [4.788, 6.212, 12.535], [4.233, 2.712, 5.352], [7.688, 1.441, 11.459], [5.255, 3.833, 5.968], [7.517, 4.205, 19.522], [6.149, 0.598, 23.391], [6.444, 2.363, 19.308], [6.152, 4.097, 23.401], [0.898, 0.596, 23.392], [5.082, 0.622, 19.849], [2.194, 9.338, 23.023], [2.254, 4.188, 19.303], [6.113, 5.86, 19.232], [8.919, 2.346, 21.632], [5.016, 4.049, 19.752], [2.539, 4.286, 16.381], [1.193, 9.759, 15.161], [8.591, 7.598, 23.444], [6.197, 5.844, 21.44], [8.969, 4.07, 18.121], [6.84, 5.892, 15.079], [6.194, 9.348, 21.434], [1.096, 5.871, 19.393], [-0.214, 0.678, 19.691], [-0.157, 7.606, 19.824], [2.285, 7.4, 18.979], [6.198, 2.354, 21.438], [2.496, 2.1, 17.766], [3.728, 3.89, 17.98], [0.946, 5.842, 21.44], [2.196, 2.342, 23.025], [6.15, 7.599, 23.393], [6.373, 9.304, 19.294], [7.81, 2.404, 17.778], [7.445, 9.344, 23.018], [3.666, 9.34, 21.632], [10.032, 0.596, 21.918], [7.446, 2.344, 23.022], [5.023, 9.503, 17.873], [7.446, 5.845, 23.025], [2.195, 5.84, 23.027], [10.031, 7.595, 21.919], [3.339, 7.592, 23.45], [3.744, 0.576, 18.324], [3.344, 4.09, 23.452], [-0.186, 2.446, 17.767], [4.78, 7.592, 21.922], [5.085, 7.611, 19.773], [3.668, 5.842, 21.639], [9.026, 0.713, 17.964], [0.898, 7.592, 23.395], [10.035, 4.095, 21.922], [5.534, 7.474, 16.286], [1.221, 9.297, 19.287], [8.59, 0.592, 23.443], [8.917, 9.346, 21.626], [4.5, 5.777, 17.928], [3.338, 0.587, 23.445], [0.948, 2.352, 21.438], [2.321, 0.558, 19.761], [-0.248, 4.045, 19.786], [5.023, 2.286, 17.837], [3.81, 7.828, 17.31], [4.785, 4.094, 21.926], [8.791, 4.699, 15.804], [1.134, 2.306, 19.316], [7.45, 5.579, 17.434], [3.671, 2.344, 21.638], [0.944, 9.343, 21.436], [8.594, 4.093, 23.446], [4.78, 0.592, 21.92], [7.536, 7.548, 19.243], [9.131, 7.616, 18.08], [0.901, 4.094, 23.4], [-0.286, 9.339, 17.937], [8.918, 5.845, 21.636], [7.56, 0.507, 19.393], [7.641, 5.445, 16.067], [10.386, 0.738, 11.26], [8.728, 0.253, 14.785], [6.097, 7.072, 15.158], [2.399, 9.441, 15.345], [3.626, 9.18, 15.464], [9.727, 4.847, 14.675], [0.461, 5.464, 15.132], [7.918, 9.642, 14.92], [7.738, 9.464, 17.353], [8.712, 7.761, 16.052], [-0.269, 8.03, 13.804], [1.164, 2.044, 15.235], [9.899, 3.54, 13.961], [8.032, 8.947, 16.107], [2.512, 9.537, 17.745], [-0.33, 5.867, 17.934], [2.43, 6.914, 16.101]]}, "run_times": ["melt and quench of 2 cells with the learned potential PET-MAD, 64 runs (163 atoms): 2,264 to 5,945 s each on 4 vCPUs (AMD EPYC, Intel Xeon).", "r²SCAN relaxation, 128 runs (163 atoms): 100 to 1,123 s each on 16 vCPUs (AMD EPYC, Intel Xeon).", "HSE06 single point, 4 runs (163 atoms): 363 to 443 s each on 16 vCPUs (AMD EPYC)."]}